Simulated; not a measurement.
{"formula": "Ca2MgAs2", "space_group": "Cmc2_1", "property": "point defect", "of": {"defect": "O on As's site", "site": ["As", "4a", 0, 0.1767, 0.7513]}, "method": {"name": "r²SCAN+rVV10 supercell at one k-point, searched from several starting structures in PBEsol, corrected for its size, and set against HSE06's band edges", "program": "VASP 6.6.1, with our DFT code for the band edges and the permittivity, and pydefect 0.10.1 for the correction"}, "notes": ["Charges from +1 to −3 were calculated, in a supercell of 50 atoms whose images lie 11.0 Å apart. There, at one mean-value k-point, away from Γ, VASP relaxed 23 defect structures with PBEsol, and then, with r²SCAN+rVV10, the best at each charge that the defect held. A relaxation stops, often at its first step in the second functional, once it is predicted to gain under 4 meV more in the first or 8 meV in the second, and that gain is counted. One that runs out of steps may have up to 50 meV left. The size correction (after Kumagai and Oba) uses a static permittivity of 14.3 to 15.1 by axis. Of two sites it is on the one that is lowest at a charge of +1, by 0.61 eV in PBEsol. Its other charges were started only there, and on another site its levels may differ.", "O₂ is taken as no richer than at 1000 K and 1 bar, and all else is at 0 K.", "The remaining notes are on the crystal's structure and ground state.", "The gap in r²SCAN+rVV10 is typically 20 to 30% too narrow, by our tests."], "caution": "Some of these results are doubtful; see the notes after them.", "structure": {"cell": {"a": 4.284, "b": 16.198, "c": 7.205}, "sites": [["Ca", "4a", 0, 0.0345, 0], ["Ca", "4a", 0, 0.2013, 0.3364], ["Mg", "4a", 0, 0.4022, 0.157], ["As", "4a", 0, 0.1767, 0.7513], ["As", "4a", 0, 0.4383, 0.7918]], "relaxed_in": "r²SCAN+rVV10", "starting_structure": "a calculated one, made by putting other elements into a structure from the Materials Project or the Crystallography Open Database and relaxing it with the learned potential PET-OMat"}, "values": {"host_band_gap_eV": 1.9, "stable_charges": [1, 0, -1], "transition_levels": [{"charges": "+1/0", "above_valence_band_eV": 1.45, "below_conduction_band_eV": 0.45}, {"charges": "0/-1", "above_valence_band_eV": 1.61, "below_conduction_band_eV": 0.29}], "formation_energy_with_fermi_level_at_valence_band_top_eV": {"+1": 0.7, "0": 2.15, "-1": 3.76, "-2": 5.88}, "formation_energy_with_fermi_level_in_mid_gap_eV": 1.65, "growth_for_these_energies": {"favours_the_defect": "most", "chemical_potentials_from_elements_at_0_K_eV": {"O": -6.18, "As": -2.51}, "in_equilibrium_with": ["elemental Mg", "solid CaMg₂As₂ from the Materials Project", "solid Ca₄As₂O from the Materials Project"]}, "unpaired_electrons": {"+1": 0, "0": 1, "-1": 0}, "capture_of_a_carrier": {"charge_before": 0, "captures": "hole", "zero_phonon_line_eV": 1.45, "relaxation_energy_eV": 0.48, "mean_phonon_energy_meV": 31, "huang_rhys_factor": null, "classical_barrier_to_nonradiative_capture_eV": 0.48, "emission_peak_if_radiative_eV": 0.97, "emission_width_at_300_K_eV": 0.39}}, "ground_state": {"method": "r²SCAN+rVV10", "program": "our DFT code", "energy_above_hull_meV_per_atom": 0, "magnetic_order": "none"}, "notes_on_the_results": {"notes": ["Aligned by the mean electrostatic potential, HSE06's valence-band top lies 0.19 eV below r²SCAN+rVV10's, and its conduction-band bottom 0.12 eV above r²SCAN+rVV10's, whose gap is 1.59 eV with the supercell's settings. Unless it is said below, a deep level stays put while those edges move, so its depth changes by that edge's shift.", "At a charge of +1, it has 2 Mg at 1.97 Å and 2 Ca at 2.25 to 2.62 Å, where As had 2 Mg at 2.58 Å and 4 Ca at 2.92 to 3.02 Å (of which 3 Ca are now 3.52 to 4.20 Å away), and lies 1.2 Å off the site. At a charge of 0, with one unpaired electron and 44% of the atoms' spin on one O and two Ca, it has 2 Mg at 2.01 Å and 3 Ca at 2.41 to 2.56 Å, where As had 2 Mg at 2.58 Å and 4 Ca at 2.92 to 3.02 Å (of which 2 Ca are now 4.17 Å away), and lies 1.4 Å off the site. At a charge of −1, it has 4 Ca at 2.23 to 2.30 Å, where As had 2 Mg at 2.58 Å and 4 Ca at 2.92 to 3.02 Å (of which 1 Ca is now 5.44 Å away and 2 Mg are now 3.70 to 3.78 Å away), and lies 1.9 Å off the site, and 3 Ca atoms have moved 0.6 to 0.7 Å off their sites.", "At a charge of 0 the defect can capture a hole from the valence-band top, which frees 1.45 eV. The atoms then move, by 6.3 amu^½ Å in mass-weighted distance, and give 0.48 eV to phonons, so the emission peaks at 0.97 eV. Of that relaxation, 0.14 eV is the correction for the cell's size, mostly for the ions' polarisation beyond it. The motion and its forces are only those within the cell. By the forces that set off that motion, the phonons' mean energy is 31 meV, and so the Huang–Rhys factor is 15. That makes the band 0.29 eV wide at half its height in the cold, and 0.39 eV at 300 K. The two states' parabolas cross 0.48 eV up, which is the classical barrier to capture without light. Any error in HSE06's gap passes into these energies. Stiff modes rule the phonons' mean energy, and far softer ones the atoms' motion, so that Huang–Rhys factor can't be trusted. In our tests in GaN, this method's emission peaks were 0.15 to 0.9 eV too low.", "With the Fermi level at the valence-band top, the formation energy is 8.66 eV at a charge of −3. By these runs that charge is never stable, and in a larger cell the defect may not keep it.", "The charge 0 is stable by only 0.08 eV, which is within this method's error, so it may not be stable at all. Only the nearest neighbours are listed, so longer bonds may be left out."], "on_the_method": {"known_error": "Twenty donors' levels were 0.15 eV from measured ones on average, but the seven deeper than 0.1 eV were 0.4 off and the worst 1.4; formation energies were 0.5 eV off for Schottky and Frenkel pairs, nearly all in halides, and a like calculation of neutral oxygen vacancies was 0.8 eV off."}}, "run_times": {"this_property": ["Our DFT code, r²SCAN single point, 2 runs (10 atoms): 10 s (48 k-points) and 23 s (162 k-points) on 4 vCPUs (AMD EPYC).", "Our DFT code, r²SCAN single point with band energies, 4 runs (10 atoms, 48 k-points): from 9 s (bands at 7 k-points) to 32 s (bands at 67 k-points) on 4 vCPUs (AMD EPYC), summing to 66 s.", "Our DFT code, HSE06 single point with band energies (10 atoms, 48 k-points, bands at 2 k-points): 75 s on 16 vCPUs (AMD EPYC).", "Our DFT code, r²SCAN single point with band energies (10 atoms, 80 k-points, bands at 4 k-points): 14 s on 4 vCPUs (AMD EPYC).", "Our DFT code, r²SCAN DFPT Γ-point phonons, permittivity and Born charges with their ground state (10 atoms, 60 k-points, further k-points of its own for the field's response): 41 s on 16 vCPUs (AMD EPYC).", "pydefect, finite-size charge corrections, 25 runs: 2 to 3 s each on 4 vCPUs, summing to 58 s.", "Its runs, timed or not, include those on the perfect crystal, and any on an element, but not those behind its hull of competing phases."]}}